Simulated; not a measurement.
{"what": "Modifying a surface, as before an etch: added H, on bare AlN(10-10)", "coverage": "6 H atoms in the cell, which is 6.5 per nm², or 1 for each (1×1) cell of the unreconstructed face", "series": "The coverage changes, through 2, 4, 6, 8, 12 and 18 in the cell.", "method": "Plane-wave PAW DFT in our DFT code, with a smooth cutoff centred on 570 eV, a Γ-centred 2×2 mesh, a dipole correction, and Gaussian smearing of 0.02 eV, extrapolated to zero. Slabs and gases were relaxed in r²SCAN+rVV10. RPBE, rev-vdW-DF2 and HSE06 are single points on the r²SCAN+rVV10 structures and lattice, and of those only rev-vdW-DF2 has dispersion. The cell keeps the untreated lattice, so a modified layer can be strained. Energies have no zero-point, thermal or spin–orbit terms, and none is a barrier. Each slab's energy had a search for lower electronic states, spin-polarised ones included (a lighter one in HSE06). Each gas is the lowest of a few shapes, in each functional's own lowest spin, which needn't be the measured ground state.", "starting_surface": "Al₄₈N₄₈, over 92.6 Å². The slab was cut from the bulk crystal, with 4 bilayers and a bare, relaxed back. The lowest 2 are held.", "search": "Basin hopping with short anneals, on the learned potentials PET-MAD-XS and PET-MAD-S (1.6), which have no spin, tried 11,142 structures, with the added atoms on the surface, in its bonds and beneath it. The lowest structures on like materials and with other added elements were also tried here, first on a learned potential. The surface's own atoms could move, but none was added or lost. A structure didn't count if a molecule had come off (but for a hydride that hydrogen bonds hold), if two like added atoms had bonded, if one lay among the held atoms, or if it stood over 6 Å above the starting top. DFT calculated 16 of them and relaxed 5, with PET-MAD-S choosing the optimiser's steps. The lowest in this cell needn't be the real surface's form, nor one that it can reach.", "known_errors": "This surface's values haven't been checked against measurements. On elemental metals, r²SCAN+rVV10 overbound 14 measured adatoms by a mean 12% of their bonds (0.41 eV), and RPBE erred by 5%. Against nine measured enthalpies of reactions among main-group gases, the bare electronic energies were off by a mean 2% (0.16 eV) in r²SCAN+rVV10, 8% in RPBE, 5% in rev-vdW-DF2 and 2% in HSE06. Against four of tungsten's fluorides, which also lack spin–orbit coupling, r²SCAN+rVV10 overbound by a mean 7% (0.9 eV). Removal energies haven't been checked against measurements, and aren't etch rates. They can jump by several eV between coverages, with how well the hole heals. Of about 1,600 whose remaining atoms another calculation also reached, a fifth were over 10% lower with the rest in its lowest known form. RPBE's removal energies can be far below the others'. In one test each on Si, TiN and HfO₂, relaxing the slabs in RPBE at its own volume raised them by 1, 5 and 19% (up to 0.65 eV), which closed under a fifth of that difference. A second search, twice as hard and from another seed, ended over 0.05 eV a cell above or below the first in 3 of 78 plain overlayers, and in 33 of 76 rebuilt layers. Those 33 differed by a median 3% of the mean reaction energy (0.04 eV), and four by over 10%. On the same structures and one k-point, VASP differed from our DFT code by a mean 0.7% in both 173 reaction energies (0.01 eV) and 100 removal energies (0.03 eV).", "lowest_structure_in_r²SCAN+rVV10": "The added atoms lie on the surface, and break none of its back bonds.", "reaction_energies_eV (negative is downhill)": [{"reaction": "1/2 H₂(g) → H(surface)", "mean_from_the_starting_surface": {"r²SCAN+rVV10": -0.88, "RPBE": -0.72, "rev-vdW-DF2": -0.81, "HSE06": -0.88}, "methods_on_its_sign": "they agree", "mean_from_4_to_6_in_the_cell": {"r²SCAN+rVV10": -0.75, "RPBE": -0.6, "rev-vdW-DF2": -0.69, "HSE06": -0.75}}, {"reaction": "H(g) → H(surface)", "mean_from_the_starting_surface": {"r²SCAN+rVV10": -3.21, "RPBE": -3.01, "rev-vdW-DF2": -3.24, "HSE06": -3.14}, "methods_on_its_sign": "they agree"}], "taking_off_an_atom": {"about": "The energy to take one atom of the surface into the gas, alone or with ligands from within 5 Å. PET-MAD-S ranked up to 12 unlike atoms that have enough within that reach, mostly with only their own and the nearest others, and DFT relaxed what the easiest of those left behind. That had no further search, so each value is an upper bound on its reaction's energy in this cell. A lone atom was taken from a modified site. Bonds and moves are net changes, since a like atom can drop into the hole. Only these products were tried.", "from_this_surface": [{"leaves_as": "NH₃(g)", "its_unpaired_electrons_in_r²SCAN+rVV10": 0, "energy_eV": {"r²SCAN+rVV10": 6.06, "RPBE": 4.82, "rev-vdW-DF2": 5.7, "HSE06": 5.68}, "methods_on_the_sign": "they agree", "bonds_cut": {"Al–N": 3, "Al–H": 2}, "its_ligands": "It had 1 of its 3 ligands, and took 2 from other atoms.", "atoms_tried": 10, "largest_move_of_the_rest_Å": 0.16}]}, "the_modified_layer": {"about": "All in r²SCAN+rVV10, as means over each group. For the surface's own atoms, two numbers are the values before and after the modification. Bonds are judged by distance. A back bond joins two of the starting surface's atoms, other than H and terminal groups, and counts as broken once it's 25% longer or another atom has gone into it. ICOHP (more negative for a stronger covalent bond, and not a bond energy) and the bond order ICOBI come from our DFT code's own, still provisional projection, and compare only between bonds of the same elements. Bader's charges are left out where their basins are in doubt. Löwdin's depend on the projection, and show only trends.", "added_atoms": [{"atoms": "3 H, bonded to 1 Al", "height_over_those_Å": 1.53, "Bader_charge_e": -0.77, "Löwdin_charge_e": -0.22, "H–Al": {"length_Å": 1.596, "ICOHP_eV": -5.67, "ICOBI": 0.83}}, {"atoms": "3 H, bonded to 1 N", "height_over_those_Å": 0.97, "Bader_charge_e": 0.38, "Löwdin_charge_e": 0.32, "H–N": {"length_Å": 1.023, "ICOHP_eV": -8.6, "ICOBI": 0.85}}], "lowest_and_highest_added_atom_over_the_starting_top_Å": [0.96, 1.69], "mean_distance_to_the_nearest_like_added_atom_Å": {"H": 2.43}, "the_surface's_atoms": [{"atoms": "3 Al, bonded to 1 H of the added atoms", "rise_Å": 0.31, "Bader_charge_e": [2.43, 2.45], "change_of_Löwdin_charge_e": -0.22, "back_bonds_an_atom": {"before": 3.0, "kept": 3.0}, "kept_back_bonds": {"to": "N", "length_Å": [1.81, 1.903], "ICOHP_eV": [-6.41, -5.12], "ICOBI": [0.776, 0.585]}}, {"atoms": "3 N, bonded to 1 H of the added atoms", "rise_Å": 0.0, "Bader_charge_e": [-2.42, -2.06], "change_of_Löwdin_charge_e": 0.08, "back_bonds_an_atom": {"before": 3.0, "kept": 3.0}, "kept_back_bonds": {"to": "Al", "length_Å": [1.804, 1.893], "ICOHP_eV": [-6.81, -5.44], "ICOBI": [0.797, 0.581]}}], "broken_back_bonds_in_the_cell": 0}, "levels_eV": {"about": "The edges are the highest filled and lowest empty levels on the mesh, from the vacuum over the top face. The whole slab's are often states of its untreated back, so the upper half's take only levels with a third or more of their weight above about the starting slab's middle, and can jump by 1 eV or more as a level crosses that share. They are a thin slab's, which may be surface states, and aren't the bulk's ionisation energy or electron affinity.", "edges": {"r²SCAN+rVV10": {"before": {"whole_slab": [-5.83, -2.68], "upper_half": [-5.83, -2.68]}, "after": {"whole_slab": [-6.38, -3.19], "upper_half": [-6.38, -2.62]}}, "HSE06": {"before": {"whole_slab": [-6.3, -2.43], "upper_half": [-6.3, -2.43]}, "after": {"whole_slab": [-6.88, -2.98], "upper_half": [-6.88, -2.37]}}}, "rise_of_the_vacuum_level_over_the_held_atoms'_potential": {"r²SCAN+rVV10": 0.63, "RPBE": 0.63, "rev-vdW-DF2": 0.55, "HSE06": 0.66}}, "other_structures": {"others_that_r²SCAN+rVV10_relaxed_to_within_0.01_to_0.2_eV_a_cell": 1, "some_with_other_sites_or_bonds (which needn't be the next lowest)": [{"r²SCAN+rVV10_energy_above_this_one_eV_a_cell": 0.95, "added_atoms": "3 H bonded to 1 Al; 3 H bonded to 1 N. Broken bonds of the surface's own: 1. New ones: 2."}]}, "structure": {"about": "Relaxed in r²SCAN+rVV10, in Cartesian Å, and without its 48 deepest atoms.", "cell": [[10.556, 0.0, 0.0], [-4.685, 8.773, 0.0], [0.0, 0.0, 28.0]], "added": ["H 5.78 5.50 12.55", "H -1.83 6.92 12.48", "H 0.41 2.46 12.48", "H 4.65 7.75 11.85", "H 1.51 0.52 11.82", "H -0.86 4.89 11.82"], "others": ["Al 5.70 5.80 10.99", "Al -2.13 7.29 10.96", "Al 0.20 2.92 10.96", "N 4.79 7.51 10.86", "N 2.05 6.04 10.86", "N 1.65 0.20 10.86", "N -0.69 4.59 10.85", "N 4.39 1.66 10.85", "N 7.13 3.14 10.82", "Al 2.88 4.49 10.66", "Al 5.20 0.11 10.66", "Al 7.95 1.61 10.61", "Al 5.47 2.93 10.09", "Al 3.11 7.27 10.05", "Al 0.43 5.87 10.04", "Al 2.77 1.49 10.04", "Al 8.17 4.40 10.03", "N -3.24 6.08 10.03", "N 6.94 0.19 10.03", "N 1.83 3.13 10.02", "N 4.59 4.61 10.01", "N -0.88 1.67 10.01", "Al 0.00 0.01 10.00", "N -0.50 7.51 10.00", "Al 7.04 6.58 8.23", "N 6.14 8.26 8.22", "N 3.42 6.81 8.22", "N 0.66 5.33 8.22", "N 3.00 0.95 8.22", "N -2.06 3.89 8.21", "N 5.74 2.42 8.21", "Al 4.32 5.13 8.21", "Al 1.55 3.66 8.20", "Al -0.80 8.05 8.20", "Al -1.16 2.23 8.19", "Al 6.63 0.75 8.17", "Al 6.84 3.66 7.34", "Al 1.76 6.58 7.34", "Al 4.10 2.20 7.34", "Al 4.50 8.05 7.33", "Al -0.98 5.14 7.33", "Al 1.36 0.74 7.33", "N 3.20 3.88 7.33", "N 8.29 0.96 7.33", "N 0.86 8.26 7.33", "N 5.95 5.34 7.32", "N -1.88 6.80 7.32", "N 0.47 2.41 7.31"]}, "run_times": ["r²SCAN+rVV10 relaxation of the starting surface in our DFT code, with other functionals' single points (96 atoms): 544 s on 16 vCPUs (Intel Xeon).", "r²SCAN+rVV10 relaxations of a gas in our DFT code, with other functionals' single points, 3 runs (1 to 4 atoms): 29 to 164 s each on 8 vCPUs (AMD EPYC).", "relaxations with the treatment undone, on the learned potential PET-MAD-S (1.6): 56 s on 16 vCPUs (Intel Xeon).", "HSE06 single points in our DFT code, from r²SCAN+rVV10's states (96 atoms): 525 s on 32 vCPUs (AMD EPYC 9755).", "basin hopping on the learned potentials PET-MAD-XS and PET-MAD-S (1.6), 2 runs (102 atoms): 957 to 1,264 s each on 16 vCPUs (AMD EPYC, Intel Xeon).", "r²SCAN+rVV10 relaxations of a coverage's candidates in our DFT code, with other functionals' single points (102 atoms): 2,105 s on 16 vCPUs (Intel Xeon).", "relaxations with a learned potential, and not DFT, 3 runs (102 atoms): 1 s each on one shared H100.", "r²SCAN+rVV10 relaxations of the surfaces that products leave behind, in our DFT code, with other functionals' single points (98 atoms): 2,663 s on 16 vCPUs (Intel Xeon).", "HSE06 single points in our DFT code, from r²SCAN+rVV10's states (102 atoms): 36 s on one H100."]}